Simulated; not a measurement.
{"formula": "Ca2Pd3AgGe4", "space_group": "P-4m2", "property": "optical response and colour of a metal", "method": {"name": "r²SCAN", "program": "dft", "known_error": "In our tests on 21 metals, its reflectance near 633 nm missed the measured one by 4 percentage points in the median, but by 19 to 28 in copper, TiN and AuAl₂, and in an earlier test by 38 in VN."}, "notes": ["The spectrum is that of independent particles, without local fields or spin–orbit coupling. The free electrons' damping isn't calculated, but taken as 0.1 eV. The transitions between bands are smeared by 0.1 eV, and their lifetimes, which would smooth peaks and dips, are left out.", "A reflectance is a flat surface's at normal incidence, and the colour is that of its mirror reflection in daylight. They and ε are means over polarisations. The film is free-standing and has that mean ε, and the sunlight is AM1.5G. The sphere is far smaller than the wavelength, and a value for a range is a mean over photon energy.", "The lowest plasmon is taken as the first energy at which ε₁ rises through zero with an ε₂ under 2, or under 5 if that zero is sharp. The strongest peak of energy loss can lie far higher. Over 8 eV ε₁ often grazes zero, so the plasmon can be many eV wide, and another zero could have counted. Its energy hasn't been tested against measurement."], "structure": {"cell": {"a": 4.321, "c": 10.285}, "sites": [["Ca", "2g", 0, 0.5, 0.254], ["Pd", "1a", 0, 0, 0], ["Pd", "2g", 0, 0.5, 0.6264], ["Ag", "1b", 0.5, 0.5, 0], ["Ge", "1c", 0.5, 0.5, 0.5], ["Ge", "1d", 0, 0, 0.5], ["Ge", "2g", 0, 0.5, 0.8644]], "relaxed_in": "r²SCAN", "starting_structure": "a calculated one from the Alexandria database"}, "values": {"unscreened_plasma_energy_of_free_electrons_eV": 5.26, "least_unscreened_plasma_energy_over_polarisations_eV": 3.87, "polarisation_of_plasmon_and_onset": "across c", "lowest_plasmon_eV": 12.94, "interband_onset_eV": null, "reflectance_percent": {"450 nm": 50, "550 nm": 67, "633 nm": 73, "650 nm": 74}, "permittivity_at_633_nm": {"ε1": -12, "ε2": 9.5}, "interband_ε2": {"0.5 eV": 76, "0.75 eV": 45, "1 eV": 33, "1.25 eV": 24, "1.5 eV": 18, "2 eV": 8.7, "3 eV": 3.8, "5 eV": 6.7}, "plasmonic_quality_−ε1/ε2_at_633_nm": 1.3, "colour_CIELAB": {"L*": 86, "a*": -3, "b*": 16, "C*": 16}, "sunlight_absorbed_by_an_opaque_piece_percent": 30, "daylight_through_a_10_nm_film_percent": 43, "width_of_hyperbolic_range_eV": 0.0, "absorption_of_a_small_sphere_in_water_um2_per_um3": {"400 to 700 nm": 38, "700 to 1350 nm": 3.9}, "mean_interband_ε2_from_800_to_2500_nm": 37}, "ground_state": {"method": "r²SCAN", "program": "dft", "energy_above_hull_meV_per_atom": 61, "magnetic_order": "none"}, "notes_on_the_results": {"notes": ["The free electrons' plasma energy is 5.26 eV (5.8 across c and 3.9 along c). The plasmon is given for light polarised across c, where the crystal conducts best. That polarisation's ε₁ first rises through zero at 3.03 eV, but with an ε₂ of 4.5 that is too damped to count as a plasmon. With such a loss a zero counts only if its width is under a fifth of its energy, and this one's width is 1.38 eV. The lowest zero that is sharp, or has little loss, is the plasmon at 12.94 eV. By axis, the lowest plasmons are: none under 8 eV (a zero at 3.03 eV is too damped) across c and 3.17 eV along c.", "Up to 8 eV, the mean ε₂ of the transitions between bands has a local peak of 7.4 at 4.3 eV. For light polarised across c, the ε₂ of the transitions between bands is already over 1 at 0.3 eV, the lowest energy that is looked at, so no onset is given. A clear window, in which it stays under 1 just above the plasmon, is looked for only where the plasmon lies under 5 eV.", "Between 0.5 and 5 eV, a small sphere of it in water absorbs with its most prominent peak at 2.88 eV, where its cross-section for each volume is 69 μm² per μm³ and ε is −3.5 + 3.3i for the polarisation that absorbs most. The sphere's plasmon needs ε₁ near −3.5 and a small ε₂.", "From 4.58 eV to 5.38 eV, ε₁ is negative for one polarisation and positive for another, and that is the widest of several such stretches. But to count as hyperbolic it has to be larger in size than ε₂ in both, and no such range is 0.05 eV wide. Within that stretch it comes nearest at 5.00 eV, where ε is 0.94 + 6.7i across c and −0.67 + 6.7i along c."]}, "run_times": {"this_property": ["r²SCAN single point with independent-particle optics (10 atoms, 294 k-points, 147-point k-mesh for the optics, 159 bands, k·p interpolation between the k-points): 86 s on 4 vCPUs (AMD EPYC)."]}}